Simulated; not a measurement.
{"formula": "Pd3Au12Zn", "space_group": "P4/mmm", "property": "relaxed structure and formation energy", "method": {"name": "r²SCAN", "program": "dft", "known_error": "On alloys and other crystals with few anions or none in our tests, it missed measured formation enthalpies by 0.05 eV per atom and volumes by 1.5% on average. Its competing phases and elements may have used any of our builds. Put on one zero, their energies agreed within 0.13 meV per atom in nine of ten, but about one magnetic run in fifty ended in another state."}, "notes": ["A learned potential took the relaxation's first steps, and DFT finished it. No distortion of lower symmetry was looked for, except any that an order of spins or orbitals brings, so the crystal may be unstable against one.", "The values with spin–orbit coupling rest on a further run, with no atom moved. All the others leave it out.", "The hull is built from a list of measured and predicted phases of these elements, in the same method. Most of those were relaxed by a learned potential and then loosely by DFT, which in a few left the potential's cell as it was.", "In our tests the cohesive energies of 22 transition metals missed by 0.4 eV per atom on average, and a compound carries its elements' errors in proportion.", "The states at the Fermi level are averaged over about 0.1 eV.", "A label such as Pd1 counts that element's sites, in the structure's order.", "The formation energy is relative to fcc Pd (ferromagnetic in r²SCAN, unlike the real metal; the moments lower that metal by about 10 meV per Pd atom), fcc Au and hcp Zn.", "Our list of phases has no other structure of this formula, so none was compared."], "structure": {"cell": {"a": 4.086, "c": 16.071}, "sites": [["Pd", "1a", 0, 0, 0], ["Pd", "2g", 0, 0, 0.2512], ["Au", "1c", 0.5, 0.5, 0], ["Au", "1d", 0.5, 0.5, 0.5], ["Au", "2h", 0.5, 0.5, 0.2508], ["Au", "4i", 0, 0.5, 0.1255], ["Au", "4i", 0, 0.5, 0.377], ["Zn", "1b", 0, 0, 0.5]], "relaxed_in": "r²SCAN", "before_relaxation": {"source": "a calculated one from the Alexandria database", "space_group": "P4/mmm", "cell": {"a": 4.164, "c": 15.947}, "sites": [["Pd", "1a", 0, 0, 0], ["Pd", "2g", 0, 0, 0.2511], ["Au", "1c", 0.5, 0.5, 0], ["Au", "1d", 0.5, 0.5, 0.5], ["Au", "2h", 0.5, 0.5, 0.2507], ["Au", "4i", 0, 0.5, 0.1255], ["Au", "4i", 0, 0.5, 0.3769], ["Zn", "1b", 0, 0, 0.5]]}}, "values": {"formation_energy_eV_per_atom": -0.099, "energy_above_hull_meV_per_atom": 27, "cohesive_energy_eV_per_atom": 3.53, "band_gap_eV": 0.0, "states_at_fermi_level_per_eV_per_atom": 0.33, "unenhanced_sommerfeld_coefficient_mJ_per_K2_per_mol_of_atoms": 0.77, "density_g_per_cm3": 17.01, "volume_Å3_per_atom": 16.77, "magnetic_order": "none", "formation_energy_with_spin_orbit_eV_per_atom": -0.105, "band_gap_with_spin_orbit_eV": 0.0, "states_at_fermi_level_with_spin_orbit_per_eV_per_atom": 0.34, "dimensions_of_bonding": 3, "is_polar": false, "nearest_neighbours_Å": {"Au–Au": 2.84, "Au–Zn": 2.84, "Pd–Au": 2.87}, "neighbours": {"Pd1 and Pd2": "12 Au at 2.87 to 2.89 Å [cuboctahedron]", "Au1, Au3 and Au4": "8 Au at 2.87 to 2.89 Å and 4 Pd at 2.87 to 2.89 Å [cuboctahedron]", "Au2": "8 Au at 2.84 Å and 4 Zn at 2.89 Å [cuboctahedron]", "Au5": "8 Au (2 at 2.84, 2 at 2.88 and 4 at 2.89 Å), 2 Zn at 2.84 Å and 2 Pd at 2.87 Å [cuboctahedron]", "Zn": "12 Au (8 at 2.84 and 4 at 2.89 Å) [cuboctahedron]"}, "shortest_distances_of_other_pairs_Å": {"Pd–Zn": 4.0}, "lowest_mixture_of_other_formulas": [{"formula": "PdAu5", "space_group": "Cmmm", "share_of_atoms": 0.75, "formation_energy_eV_per_atom": -0.064, "structure_is_from": "Alexandria"}, {"formula": "PdAu2Zn", "space_group": "P4/mmm", "share_of_atoms": 0.25, "formation_energy_eV_per_atom": -0.312, "structure_is_from": "Alexandria"}], "energy_above_that_mixture_meV_per_atom": 27}, "notes_on_the_results": {"notes": ["No lower state came from starting with parallel or opposed spins."]}, "run_times": {"relaxation_and_ground_state": ["The learned potential PET-MAD, first guess at the structure, which DFT may not use (16 atoms): 14 s on 4 vCPUs (Intel Xeon).", "r²SCAN single point, 6 runs (16 atoms): from 19 s (144 k-points, light settings) to 36 s (144 k-points, spin-polarised, light settings) on 4 vCPUs (Intel Xeon), summing to 3.0 min.", "r²SCAN single point, 5 runs: from 12 s (16 atoms, 768 k-points) to 24 s (32 atoms, 72 k-points, spin-polarised, light settings) on 16 vCPUs, summing to 84 s.", "r²SCAN relaxation, 2 runs (16 atoms): 13 s (243 k-points, 7 steps) and 22 s (768 k-points, 6 steps) on 16 vCPUs (AMD EPYC).", "r²SCAN single point with band energies (16 atoms, 196 k-points, bands at 103 k-points): 11 s on 16 vCPUs (AMD EPYC).", "r²SCAN single point with density of states (16 atoms, 98 k-points, 784-point k-mesh for the density of states): 11 s on 16 vCPUs (AMD EPYC).", "r²SCAN+SOC single point with density of states (16 atoms, 98 k-points, 784-point k-mesh for the density of states): 80 s on 16 vCPUs (Intel Xeon).", "Together these used 72 vCPU-minutes."]}}